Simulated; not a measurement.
{"material": "A free film of θ (C2/m) Al2O3 with (010) faces, 10 layers of cations thick, at its crystal's own lattice, bare", "series": ["A free film of Al2O3, about 1.5 nm thick, at its crystal's own lattice, bare. What changes is the phase and its face.", "A free film of θ (C2/m) Al2O3 with (010) faces, at its crystal's own lattice, bare. What changes is the thickness.", "A free film of θ (C2/m) Al2O3 with (010) faces, 10 layers of cations thick, at its crystal's own lattice, with both faces ended alike. What changes is the ending."], "method": "Plane-wave PAW DFT in VASP 6.6.1, with static nuclei and a 600 eV cutoff, on a neutral periodic film of Al40O60 with 14 Å of vacuum and a dipole correction. It was cut from the crystal's r²SCAN+rVV10 structure (indexed on a cell of 11.771, 2.904 and 5.610 Å at 90.0°, 104.0° and 90.0°), with a face of 5.610 × 11.747 Å at 76.4°. Energies are on a 2×1 k-mesh that is shifted off Γ. Levels are on a 2×2 one with Γ, which can miss a band's edge, and so are HSE06's energies, as differences from r²SCAN+rVV10's. One-shot HSE06 is HSE06's energy and levels on r²SCAN+rVV10's orbitals, without self-consistency. There is no vibrational energy, substrate or electrode. The learned potential PET-MAD, with an electrostatic term of ours, relaxed 2108 arrangements of a face on 4 cuts of the crystal, with the inside held, and then 82 whole films. It also relaxed 20 starts made from the forms that like films take at another thickness or strain, in a smaller cell or in a like compound. This film comes from such a start. With steps from PET-MAD, r²SCAN+rVV10 relaxed 10 structures, and this is the lowest that keeps the phase. The others ended +0.18, +0.37, +0.53, +0.97, +1.16, +1.26, +2.00, +2.04 and +2.18 eV from it. No larger cell was searched, and no other phase unless this film or a like one fell into it. Every atom was free, with no symmetry. The other functionals' values are single points on that structure and on its crystal's. By our own marks, a film keeps its phase if at most a twentieth of its middle layers' bonds break, as few are new, and as vectors they lie within 0.35 Å of the crystal's on average. A bond that moves by over 1.2 Å counts as broken.", "known_errors": ["r²SCAN+rVV10's bare surface energies, as means over Wulff shapes, against 17 measured on oxides, nearly all by calorimetry on powders: 28% off on average (our mark is 25%), and 7 are too large in size; the changes between them are 79% off (mark 50%), and 37 of 49 go the right way. This missed our marks. The measurements disagree too: monoclinic ZrO2 has 3.45 J/m² by its heat of solution (Radha et al., 2009), and 1.93 by that of adsorbing water (Drazin and Castro, 2015).", "r²SCAN+rVV10's shifts of the outer atoms, against 18 from diffraction on TiO2, Al2O3, MgO and ZnO: 64% off on average (our mark is 40%), and 12 are too large in size; 16 of 18 have the right sign. This missed our marks.", "The crystals' ionisation energies in HSE06, one-shot or self-consistent, against 9 from photoemission on oxides and GaN: 7% off on average (our mark is 10%), and 3 are too large in size; the changes between them are 71% off (mark 50%), and 24 of 27 go the right way. This missed our marks.", "A search with twice the effort, from another seed, found a lower form, by over 0.02 J/m², in 0 of 40 bare films that keep their phase. The largest gain was 0.00 J/m², or 0% of their mean surface energy.", "The records give the forms so found, but a film with no such start may have missed as much.", "In PBEsol, Quantum ESPRESSO's energies for each area differ from VASP's by 1.1% on average, in 82 of our bare films.", "On average over the 27 of our bare Al2O3 films that had both, one-shot HSE06 differs from self-consistent HSE06 by 0.2% in the energy for each area, +0.06 eV (+0.8%) in the ionisation energy and -0.01 eV (-0.2%) in the gap."], "thickness_at_the_crystal's_density_nm": 1.45, "r²SCAN+rVV10_phase": "Of the 120 bonds that its middle has as cut, it has broken 0, and it has made 0 new. As vectors they lie 0.04 Å from the crystal's. The coordination there is 4.9. So it keeps its phase.", "energies": {"about": "The film's energy over that of its crystal, for the area of its two faces, so it's their mean.", "surface_energy_J_per_m2": {"r²SCAN+rVV10": 2.144, "r²SCAN": 1.91, "PBEsol": 1.77, "LDA": 2.012, "one-shot HSE06": 1.72, "spread_as_percent_of_the_main_value": 20}, "the_compound's_usual_phase": "α (corundum, R-3c)", "the_film's_energy_over_that_phase's_crystal_meV_per_cation": {"r²SCAN+rVV10": 505.5, "r²SCAN": 436.4, "PBEsol": 448.6, "LDA": 530.0, "one-shot HSE06": 389.0}, "its_own_crystal's_part_of_that_meV_per_cation": {"r²SCAN+rVV10": 76.9, "r²SCAN": 54.6, "PBEsol": 94.7, "LDA": 127.8, "one-shot HSE06": 45.1}}, "r²SCAN+rVV10_stress": {"about": "The film's stress beyond its crystal's, as the mean of its two faces. It's positive where a face would shrink, and x is along the cell's first axis.", "surface_stress_N_per_m": {"xx": -0.4, "yy": 3.42, "xy": 0.57}}, "levels_eV": {"the_top's_vacuum_over_the_bottom's": {"r²SCAN+rVV10": 0.0, "r²SCAN": 0.0, "PBEsol": 0.0, "LDA": 0.0}, "about_the_edges": "Against the vacuum beside each face. The film's own edges are its last filled and first empty levels, wherever in the film they lie. The crystal's edges are those of the bulk, placed by the mean potential at the middle layers' cations, so they leave out surface states and confinement.", "the_film's_own_edges": {"r²SCAN+rVV10": {"top": {"ionisation_energy": 7.29, "electron_affinity": 3.57}, "bottom": {"ionisation_energy": 7.29, "electron_affinity": 3.57}, "gap": 3.73}, "one-shot HSE06": {"top": {"ionisation_energy": 8.13, "electron_affinity": 3.38}, "bottom": {"ionisation_energy": 8.13, "electron_affinity": 3.38}, "gap": 4.75}}, "the_crystal's_edges": {"r²SCAN+rVV10": {"top": {"ionisation_energy": 8.5, "electron_affinity": 2.94}, "bottom": {"ionisation_energy": 8.5, "electron_affinity": 2.93}, "gap": 5.56}, "one-shot HSE06": {"top": {"ionisation_energy": 9.34, "electron_affinity": 2.78}, "bottom": {"ionisation_energy": 9.34, "electron_affinity": 2.77}, "gap": 6.57}}}, "r²SCAN+rVV10_structure": {"about": "Coordinations are Hoppe's effective ones, with their weighted bond lengths. An anion's charge is Bader's, with its hydrogens'. A face's anions are those down to 1.2 Å under its outer layer of cations.", "space_group_within_0.05_A": "P2/c", "its_cut_leaves_two_like_faces": true, "the_crystal": {"coordination": 4.9, "bond_A": 1.85, "bader_charge_e": 2.5, "anions": ["4 O on 3 cations at 1.81 Å, -1.66 e", "2 O on 4 cations at 1.93 Å, -1.68 e"]}, "layers_of_cations_from_the_top": {"coordination": [4.2, 4.5, 4.8, 4.9, 4.9, 4.9, 4.9, 4.8, 4.5, 4.2], "bond_A": [1.833, 1.812, 1.849, 1.85, 1.849, 1.849, 1.85, 1.849, 1.812, 1.833], "bader_charge_e": [2.49, 2.49, 2.51, 2.5, 2.5, 2.5, 2.5, 2.51, 2.49, 2.49]}, "spacings_between_them_A": [1.654, 1.402, 1.477, 1.439, 1.461, 1.439, 1.477, 1.402, 1.654], "their_changes_from_the_crystal's_percent": [13.9, -3.4, 1.8, -0.9, 0.6, -0.9, 1.8, -3.4, 13.9], "each_face's_anions_and_any_foreign_ones_inside": {"top": ["2 O on 2 cations at 1.75 Å, -1.62 e", "4 O on 3 cations at 1.85 Å, -1.66 e"], "bottom": ["2 O on 2 cations at 1.75 Å, -1.62 e", "4 O on 3 cations at 1.85 Å, -1.66 e"]}, "cell_A": [[5.61, 0.0, 0.0], [2.755, 11.42, 0.0], [0.0, 0.0, 29.8]], "fractional_positions": {"O": "0.5354 0.3254 0.7655; 0.4634 0.6249 0.7655; 0.3692 0.1299 0.7168; 0.6307 0.8201 0.7168; 0.7451 0.4866 0.7164; 0.2542 0.4635 0.7163; 0.1089 0.2946 0.6724; 0.8906 0.6554 0.6724; 0.7447 0.9758 0.6708; 0.2553 0.9742 0.6708; 0.5757 0.3008 0.6683; 0.4238 0.6492 0.6683; 0.7617 0.4697 0.6230; 0.2379 0.4802 0.6230; 0.0447 0.8144 0.6212; 0.9551 0.1356 0.6212; 0.4008 0.1483 0.6197; 0.5990 0.8016 0.6197; 0.7388 0.9811 0.5735; 0.2609 0.9688 0.5735; 0.1099 0.3018 0.5734; 0.8898 0.6481 0.5734; 0.5550 0.3147 0.5725; 0.4447 0.6352 0.5725; 0.7630 0.4697 0.5246; 0.2367 0.4801 0.5246; 0.9485 0.1360 0.5241; 0.0512 0.8138 0.5241; 0.3932 0.1481 0.5241; 0.6065 0.8017 0.5240; 0.1065 0.3017 0.4759; 0.8932 0.6481 0.4759; 0.4485 0.6360 0.4759; 0.5512 0.3138 0.4759; 0.7366 0.9801 0.4754; 0.2630 0.9697 0.4754; 0.9447 0.1352 0.4274; 0.0549 0.8147 0.4274; 0.3897 0.1480 0.4266; 0.6099 0.8018 0.4266; 0.7608 0.4688 0.4265; 0.2388 0.4810 0.4264; 0.0989 0.3016 0.3802; 0.9007 0.6483 0.3802; 0.4550 0.6355 0.3787; 0.5446 0.3143 0.3787; 0.7378 0.9801 0.3769; 0.2616 0.9697 0.3769; 0.9236 0.1492 0.3317; 0.0755 0.8008 0.3316; 0.7552 0.4742 0.3292; 0.2445 0.4758 0.3292; 0.3904 0.1553 0.3276; 0.6088 0.7946 0.3275; 0.7540 0.9634 0.2836; 0.2449 0.9866 0.2836; 0.1306 0.3201 0.2832; 0.8689 0.6299 0.2832; 0.9633 0.1248 0.2345; 0.0356 0.8253 0.2345", "Al": "0.4995 0.4751 0.7549; 0.3797 0.2953 0.7180; 0.6197 0.6548 0.7180; 0.5000 0.9750 0.7088; 0.8003 0.3855 0.6738; 0.1992 0.5645 0.6738; 0.1807 0.1348 0.6651; 0.8190 0.8152 0.6650; 0.7131 0.0664 0.6232; 0.2867 0.8836 0.6232; 0.6492 0.6310 0.6216; 0.3504 0.3190 0.6216; 0.7978 0.3850 0.5739; 0.2019 0.5649 0.5739; 0.8363 0.8177 0.5717; 0.1635 0.1322 0.5717; 0.3407 0.3176 0.5246; 0.6590 0.6323 0.5246; 0.7057 0.0655 0.5244; 0.2941 0.8843 0.5243; 0.7941 0.3843 0.4756; 0.2056 0.5655 0.4756; 0.8407 0.8176 0.4753; 0.1589 0.1323 0.4753; 0.6635 0.6321 0.4283; 0.3362 0.3177 0.4283; 0.7019 0.0648 0.4261; 0.2977 0.8850 0.4261; 0.8503 0.8189 0.3784; 0.1491 0.1309 0.3784; 0.7866 0.3835 0.3768; 0.2130 0.5664 0.3768; 0.3189 0.3152 0.3349; 0.6806 0.6347 0.3349; 0.6990 0.0644 0.3262; 0.3001 0.8855 0.3262; 0.9998 0.4750 0.2912; 0.1195 0.1548 0.2820; 0.8795 0.7953 0.2820; 0.9994 0.9751 0.2450"}}, "run_times": ["a crystal's r²SCAN+rVV10 relaxation in VASP, with steps from PET-MAD (10 atoms): 394 s on 16 vCPUs (Intel Xeon).", "a search of the faces with the learned potential PET-MAD, 5 runs (100 atoms): 148 to 1,252 s each on 16 vCPUs (AMD EPYC, Intel Xeon).", "a film's r²SCAN+rVV10 relaxation in VASP, with steps from PET-MAD, 10 runs (100 atoms): 634 to 1,278 s each on 32 vCPUs (AMD EPYC, Intel Xeon).", "relaxations with the learned potential PET-MAD, 4 runs (100 atoms): 39 to 67 s each on 8 vCPUs (AMD EPYC, Intel Xeon).", "a film's single points in VASP, in r²SCAN+rVV10, r²SCAN, PBEsol and the LDA, with Bader's charges by critic2 (100 atoms): 1,699 s on 32 vCPUs (Intel Xeon).", "a film's one-shot HSE06 single point in VASP, after one in r²SCAN+rVV10 (100 atoms): 1,088 s on 32 vCPUs (Intel Xeon).", "a crystal's single points in VASP, in r²SCAN+rVV10, r²SCAN, PBEsol and the LDA, with Bader's charges by critic2, 2 runs (10 atoms): 185 to 403 s each on 8 vCPUs (AMD EPYC).", "a crystal's one-shot HSE06 single point in VASP, after one in r²SCAN+rVV10, 3 runs (10 atoms): 99 to 435 s each on 8 vCPUs (AMD EPYC).", "a crystal's single points in VASP, in r²SCAN+rVV10, r²SCAN, PBEsol and the LDA, with Bader's charges by critic2 (10 atoms): 132 s on 16 vCPUs (AMD EPYC).", "a crystal's r²SCAN+rVV10 relaxation in VASP, with steps from PET-MAD (10 atoms): 409 s on 8 vCPUs (AMD EPYC)."]}